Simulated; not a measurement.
{"series": "Core levels after adsorption of the metal carbonyls on bare C54-TiSi₂(001)", "what_changes": "the metal", "about": "These values are gathered from the members' own records, and the series may have further members that aren't given here. A pair of members is compared in the methods that have both. The methods disagree on it if two put it in opposite orders, each by more than any stated margin, and it's otherwise too close to tell if one is within that margin. Signs are counted likewise. A percentage is null where the mean size is within the margin. Agreement between methods doesn't show that they're right.", "quantities": [{"quantity": "O 1s binding energy from the Fermi level, in eV", "methods_and_checks": ["Plane-wave PAW DFT in VASP 6.6.1, as the difference of total energies with and without a core hole, corrected on a surface for the hole's periodic images. Each functional takes the same structure, which r²SCAN+rVV10 in our DFT code relaxed, mostly from a learned potential's proposal. Each element's binding energies are tied to one measured line, so the functionals' agreement on their size shows little, and it's their changes between members that test them. The runs have a frozen core, and on our test molecules r²SCAN's 2p shifts of Al, Si, P and S were on average 6 to 7% larger than all-electron PySCF's, by up to 0.6 eV, and some metals' were off by as large a share or more. A small shift whose initial- and final-state parts nearly cancel can be off by a larger one. A member with unlike atoms of an element gives the sort that its note names. Unless the quantity names an element, that atom can be of another element from one member to the next, as the one that binds comes first. Outside metals each face has its own zero, its vacuum level, so a change of binding energy between faces includes that of their potentials, and spectra wouldn't show it as it stands. Members can differ in their site and coverage, and their own records have the known errors."], "members": [{"member": "Mo(CO)6", "note": "", "r²SCAN": 531.69, "RPBE": 531.64, "PBEsol": 531.83}, {"member": "W(CO)6", "note": "1s of O in W(CO)6, bonded to C, and to Si and Ti of the surface; its sort is unchecked against measurements", "r²SCAN": 531.69, "RPBE": 531.63, "PBEsol": 531.82}], "agreement": {"margin": 0.1, "all methods": {"on_each_member's_sign": {"agree": 2, "disagree": 0}, "on_each_pair's_order": {"agree": 0, "disagree": 0, "too_close_to_tell": 1}}, "RPBE against r²SCAN": {"on_each_member's_sign": {"agree": 2, "disagree": 0}, "on_each_pair's_order": {"agree": 0, "disagree": 0, "too_close_to_tell": 1}, "mean_difference": -0.055, "mean_absolute_difference_as_percent_of_the_mean_size": 0.0, "mean_absolute_difference_in_changes_between_members_as_percent_of_their_mean_size": null}, "PBEsol against r²SCAN": {"on_each_member's_sign": {"agree": 2, "disagree": 0}, "on_each_pair's_order": {"agree": 0, "disagree": 0, "too_close_to_tell": 1}, "mean_difference": 0.135, "mean_absolute_difference_as_percent_of_the_mean_size": 0.0, "mean_absolute_difference_in_changes_between_members_as_percent_of_their_mean_size": null}}}, {"quantity": "C 1s binding energy from the Fermi level, in eV", "methods_and_checks": ["Plane-wave PAW DFT in VASP 6.6.1, as the difference of total energies with and without a core hole, corrected on a surface for the hole's periodic images. Each functional takes the same structure, which r²SCAN+rVV10 in our DFT code relaxed, mostly from a learned potential's proposal. Each element's binding energies are tied to one measured line, so the functionals' agreement on their size shows little, and it's their changes between members that test them. The runs have a frozen core, and on our test molecules r²SCAN's 2p shifts of Al, Si, P and S were on average 6 to 7% larger than all-electron PySCF's, by up to 0.6 eV, and some metals' were off by as large a share or more. A small shift whose initial- and final-state parts nearly cancel can be off by a larger one. A member with unlike atoms of an element gives the sort that its note names. Unless the quantity names an element, that atom can be of another element from one member to the next, as the one that binds comes first. Outside metals each face has its own zero, its vacuum level, so a change of binding energy between faces includes that of their potentials, and spectra wouldn't show it as it stands. Members can differ in their site and coverage, and their own records have the known errors."], "members": [{"member": "Mo(CO)6", "note": "", "r²SCAN": 284.16, "RPBE": 284.22, "PBEsol": 284.45}, {"member": "W(CO)6", "note": "1s of C in W(CO)6, bonded to O and W, and to 2 Si and Ti of the surface; its sort is unchecked against measurements", "r²SCAN": 284.2, "RPBE": 284.25, "PBEsol": 284.47}], "agreement": {"margin": 0.1, "all methods": {"on_each_member's_sign": {"agree": 2, "disagree": 0}, "on_each_pair's_order": {"agree": 0, "disagree": 0, "too_close_to_tell": 1}}, "RPBE against r²SCAN": {"on_each_member's_sign": {"agree": 2, "disagree": 0}, "on_each_pair's_order": {"agree": 0, "disagree": 0, "too_close_to_tell": 1}, "mean_difference": 0.055, "mean_absolute_difference_as_percent_of_the_mean_size": 0.0, "mean_absolute_difference_in_changes_between_members_as_percent_of_their_mean_size": null}, "PBEsol against r²SCAN": {"on_each_member's_sign": {"agree": 2, "disagree": 0}, "on_each_pair's_order": {"agree": 0, "disagree": 0, "too_close_to_tell": 1}, "mean_difference": 0.28, "mean_absolute_difference_as_percent_of_the_mean_size": 0.1, "mean_absolute_difference_in_changes_between_members_as_percent_of_their_mean_size": null}}}, {"quantity": "shift from the substrate's own line, of a surface atom that the species has changed, in eV", "methods_and_checks": ["Plane-wave PAW DFT in VASP 6.6.1, as the difference of total energies with and without a core hole, corrected on a surface for the hole's periodic images. Each functional takes the same structure, which r²SCAN+rVV10 in our DFT code relaxed, mostly from a learned potential's proposal. Each element's binding energies are tied to one measured line, so the functionals' agreement on their size shows little, and it's their changes between members that test them. The runs have a frozen core, and on our test molecules r²SCAN's 2p shifts of Al, Si, P and S were on average 6 to 7% larger than all-electron PySCF's, by up to 0.6 eV, and some metals' were off by as large a share or more. A small shift whose initial- and final-state parts nearly cancel can be off by a larger one. A member with unlike atoms of an element gives the sort that its note names. Unless the quantity names an element, that atom can be of another element from one member to the next, as the one that binds comes first. Outside metals each face has its own zero, its vacuum level, so a change of binding energy between faces includes that of their potentials, and spectra wouldn't show it as it stands. Members can differ in their site and coverage, and their own records have the known errors."], "members": [{"member": "Mo(CO)6", "note": "2p3/2 of surface Ti bonded to 5 Si, and to 2 C of the species; its sort is unchecked against measurements", "r²SCAN": 0.71, "RPBE": 0.66, "PBEsol": 0.65}, {"member": "W(CO)6", "note": "2p3/2 of surface Ti bonded to 5 Si, and to 2 C of the species; its sort is unchecked against measurements", "r²SCAN": 0.7, "RPBE": 0.64, "PBEsol": 0.64}], "agreement": {"margin": 0.1, "all methods": {"on_each_member's_sign": {"agree": 2, "disagree": 0}, "on_each_pair's_order": {"agree": 0, "disagree": 0, "too_close_to_tell": 1}}, "RPBE against r²SCAN": {"on_each_member's_sign": {"agree": 2, "disagree": 0}, "on_each_pair's_order": {"agree": 0, "disagree": 0, "too_close_to_tell": 1}, "mean_difference": -0.055, "mean_absolute_difference_as_percent_of_the_mean_size": 7.8, "mean_absolute_difference_in_changes_between_members_as_percent_of_their_mean_size": null}, "PBEsol against r²SCAN": {"on_each_member's_sign": {"agree": 2, "disagree": 0}, "on_each_pair's_order": {"agree": 0, "disagree": 0, "too_close_to_tell": 1}, "mean_difference": -0.06, "mean_absolute_difference_as_percent_of_the_mean_size": 8.5, "mean_absolute_difference_in_changes_between_members_as_percent_of_their_mean_size": null}}}]}